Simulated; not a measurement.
{"formula": "Cu3In", "space_group": "P6_3/mmc", "property": "relaxed structure and formation energy", "method": {"name": "r²SCAN", "program": "dft", "known_error": "On alloys and other crystals with few anions or none in our tests, it missed measured formation enthalpies by 0.05 eV per atom and volumes by 1.5% on average. Its competing phases and elements may have used any of our builds. Put on one zero, their energies agreed within 0.13 meV per atom in nine of ten, but about one magnetic run in fifty ended in another state."}, "notes": ["A learned potential took the relaxation's first steps, and DFT finished it. No distortion of lower symmetry was looked for, except any that an order of spins or orbitals brings, so the crystal may be unstable against one.", "The hull is built from a list of measured and predicted phases of these elements, in the same method. Most of those were relaxed by a learned potential and then loosely by DFT, which in a few left the potential's cell as it was.", "In our tests the cohesive energies of 22 transition metals missed by 0.4 eV per atom on average, and a compound carries its elements' errors in proportion.", "The states at the Fermi level are averaged over about 0.1 eV.", "The formation energy is relative to fcc Cu and tetragonal In.", "The relaxed crystal is itself among the listed phases, one from the Materials Project."], "values": {"formation_energy_eV_per_atom": -0.011, "energy_above_hull_meV_per_atom": 21, "cohesive_energy_eV_per_atom": 3.53, "band_gap_eV": 0.0, "states_at_fermi_level_per_eV_per_atom": 0.32, "unenhanced_sommerfeld_coefficient_mJ_per_K2_per_mol_of_atoms": 0.75, "density_g_per_cm3": 9.16, "volume_Å3_per_atom": 13.84, "magnetic_order": "none", "dimensions_of_bonding": 3, "is_polar": false, "nearest_neighbours_Å": {"Cu–Cu": 2.55, "Cu–In": 2.73}, "neighbours": {"Cu": "8 Cu (2 at 2.55, 4 at 2.61 and 2 at 2.89 Å) and 4 In at 2.73 Å [anticuboctahedron]", "In": "12 Cu at 2.73 Å [anticuboctahedron]"}, "shortest_distances_of_other_pairs_Å": {"In–In": 3.81}, "lowest_mixture_of_other_formulas": [{"formula": "Cu7In3", "space_group": "P-1", "share_of_atoms": 0.833, "formation_energy_eV_per_atom": -0.038, "structure_is_from": "the Materials Project"}, {"formula": "Cu", "share_of_atoms": 0.167}], "energy_above_that_mixture_meV_per_atom": 21}, "structure": {"cell": {"a": 5.447, "c": 4.307}, "sites": [["Cu", "6h", 0.8438, 0.6876, 0.25], ["In", "2c", "1/3", "2/3", 0.25]], "relaxed_in": "r²SCAN", "before_relaxation": {"source": "a calculated one from the Materials Project", "space_group": "P6_3/mmc", "cell": {"a": 5.441, "c": 4.321}, "sites": [["Cu", "6h", 0.8436, 0.6872, 0.25], ["In", "2c", "1/3", "2/3", 0.25]]}}, "notes_on_the_results": {"notes": ["Another structure of this formula, one built by analogy with a form of Cu₃Al, in space group Pmmn, lies 5 meV per atom above the crystal, which counts as a tie, and has nearly the same volume.", "No lower state came from starting with parallel spins."]}, "run_times": {"relaxation_and_ground_state": ["The learned potential PET-MAD, first guess at the structure, which DFT may not use (8 atoms): 11 s on 4 vCPUs (AMD EPYC).", "r²SCAN single point, 4 runs (8 atoms): from 4 s (392 k-points, light settings) to 13 s (392 k-points, spin-polarised, light settings) on 4 vCPUs, summing to 35 s.", "r²SCAN single point (8 atoms, 972 k-points): 4 s on 16 vCPUs (AMD EPYC).", "r²SCAN relaxation (8 atoms, 441 k-points, 5 steps): 5 s on 16 vCPUs (AMD EPYC).", "r²SCAN relaxation (8 atoms, 972 k-points, 4 steps): 25 s on 4 vCPUs (AMD EPYC).", "r²SCAN single point with band energies (8 atoms, 441 k-points, bands at 166 k-points): 10 s on 4 vCPUs (Intel Xeon 6975P-C).", "Together these used 7.8 vCPU-minutes."]}}